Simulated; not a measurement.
{"formula": "LaRh2P2", "space_group": "P4/nmm", "property": "shifts of the vibrations at Γ with pressure", "method": {"name": "harmonic modes at Γ, from force constants by perturbation theory in r²SCAN, in cells with 2% less and more volume, with the shape and atoms relaxed", "program": "The DFT code, with our own scripts for the modes and their slopes", "known_error": "In our only test on a metal, Sb, the slope was nearly twice the measured one, while in 14 insulators without moments, half of 62 measured slopes, all under 10 cm⁻¹ per GPa, were met within 0.4."}, "notes": ["A Grüneisen parameter is −d ln ν/d ln V, and a slope is that times the frequency over the bulk modulus, both at zero pressure and 0 K.", "In our tests, two codes' Grüneisen parameters differed by up to 0.15 for lines above 170 cm⁻¹, and mostly by up to 0.4 for those from 90 to 150, and none under 90 was compared. For a line near 90 cm⁻¹ that pressure softens fast, they were −5.9 and −4.4.", "In our tests on 20 non-magnetic metals in r²SCAN, 1.5 times the k-points along each axis changed the highest line's Grüneisen parameter by 3% or less in 18, and by 10 and 14% in the other two.", "The k-points can move a metal's low modes far: in our tests a denser mesh raised one by half in one metal, and made a large imaginary one real in another."], "caution": "Some of these results are doubtful; see the notes after them.", "values": {"highest_mode_slope_cm-1_per_GPa": 2.7, "highest_mode_gruneisen_parameter": 1.17, "least_gruneisen_parameter_of_modes_from_50_cm-1": 0.5, "modes": [{"frequency_cm-1": 88, "symmetry": "Eu", "allowed_in": "infrared", "gruneisen_parameter": 2.7, "slope_cm-1_per_GPa": 1.5, "kinetic_energy_and_motion": "Rh 87%"}, {"frequency_cm-1": 103, "symmetry": "Eg", "allowed_in": "Raman", "gruneisen_parameter": 2.3, "slope_cm-1_per_GPa": 1.5, "kinetic_energy_and_motion": "La 93%"}, {"frequency_cm-1": 127, "symmetry": "B1g", "allowed_in": "Raman", "gruneisen_parameter": 2.6, "slope_cm-1_per_GPa": 2.0, "kinetic_energy_and_motion": "Rh 100%"}, {"frequency_cm-1": 128, "symmetry": "A1g", "allowed_in": "Raman", "gruneisen_parameter": 2.0, "slope_cm-1_per_GPa": 1.6, "kinetic_energy_and_motion": "La 99%"}, {"frequency_cm-1": 137, "symmetry": "Eu", "allowed_in": "infrared", "gruneisen_parameter": 2.1, "slope_cm-1_per_GPa": 1.8, "kinetic_energy_and_motion": "La 54%, Rh 36%"}, {"frequency_cm-1": 140, "symmetry": "A2u", "allowed_in": "infrared", "gruneisen_parameter": 2.7, "slope_cm-1_per_GPa": 2.4, "kinetic_energy_and_motion": "Rh 84%"}, {"frequency_cm-1": 143, "symmetry": "Eg", "allowed_in": "Raman", "gruneisen_parameter": 3.7, "slope_cm-1_per_GPa": 3.3, "kinetic_energy_and_motion": "Rh 98%"}, {"frequency_cm-1": 155, "symmetry": "Eg", "allowed_in": "Raman", "gruneisen_parameter": 0.5, "slope_cm-1_per_GPa": 0.5, "kinetic_energy_and_motion": "Rh 76%, P 20%"}, {"frequency_cm-1": 157, "symmetry": "A2u", "allowed_in": "infrared", "gruneisen_parameter": 1.9, "slope_cm-1_per_GPa": 1.9, "kinetic_energy_and_motion": "La 54%, Rh 42%"}, {"frequency_cm-1": 184, "symmetry": "A1g", "allowed_in": "Raman", "gruneisen_parameter": 1.14, "slope_cm-1_per_GPa": 1.3, "kinetic_energy_and_motion": "Rh 97%"}, {"frequency_cm-1": 227, "symmetry": "Eu", "allowed_in": "infrared", "gruneisen_parameter": 2.53, "slope_cm-1_per_GPa": 3.6, "kinetic_energy_and_motion": "P 90%; stretches Rh–P"}, {"frequency_cm-1": 251, "symmetry": "Eg", "allowed_in": "Raman", "gruneisen_parameter": 2.11, "slope_cm-1_per_GPa": 3.3, "kinetic_energy_and_motion": "P 96%; stretches Rh–P"}, {"frequency_cm-1": 269, "symmetry": "A2u", "allowed_in": "infrared", "gruneisen_parameter": 3.53, "slope_cm-1_per_GPa": 5.9, "kinetic_energy_and_motion": "P 86%; stretches Rh–P"}, {"frequency_cm-1": 274, "symmetry": "B1g", "allowed_in": "Raman", "gruneisen_parameter": 1.44, "slope_cm-1_per_GPa": 2.5, "kinetic_energy_and_motion": "P 100%"}, {"frequency_cm-1": 337, "symmetry": "A1g", "allowed_in": "Raman", "gruneisen_parameter": 2.95, "slope_cm-1_per_GPa": 6.2, "kinetic_energy_and_motion": "P 97%; stretches Rh–P"}, {"frequency_cm-1": 341, "symmetry": "Eu", "allowed_in": "infrared", "gruneisen_parameter": 1.53, "slope_cm-1_per_GPa": 3.3, "kinetic_energy_and_motion": "P 78%, Rh 22%; stretches Rh–P"}, {"frequency_cm-1": 359, "symmetry": "Eg", "allowed_in": "Raman", "gruneisen_parameter": 1.64, "slope_cm-1_per_GPa": 3.7, "kinetic_energy_and_motion": "P 80%, Rh 20%; stretches Rh–P"}, {"frequency_cm-1": 362, "symmetry": "A2u", "allowed_in": "infrared", "gruneisen_parameter": 1.17, "slope_cm-1_per_GPa": 2.7, "kinetic_energy_and_motion": "P 90%; stretches Rh–P"}], "bulk_modulus_GPa": 160, "percent_change_of_axes_for_1_percent_of_volume": {"a": 0.35, "c": 0.31}}, "structure": {"origin_choice": 2, "cell": {"a": 4.201, "c": 9.608}, "sites": [["La", "2c", 0.25, 0.25, 0.2581], ["Rh", "2a", 0.75, 0.25, 0], ["Rh", "2c", 0.25, 0.25, 0.6093], ["P", "2b", 0.75, 0.25, 0.5], ["P", "2c", 0.25, 0.25, 0.8632]], "relaxed_in": "r²SCAN", "starting_structure": "a calculated one from the Materials Project"}, "ground_state": {"method": "r²SCAN", "program": "dft", "energy_above_hull_meV_per_atom": 2, "magnetic_order": "none"}, "notes_on_the_results": {"notes": ["If it's really a metal, free electrons largely hide the infrared lines.", "A separate calculation of its harmonic spectrum, by frozen waves, found no imaginary mode at its own wavevectors."]}, "run_times": {"this_property": ["r²SCAN relaxation in a fixed cell, 5 runs (10 atoms, 576 k-points): from 10 s (3 steps) to 16 s (5 steps) on 16 vCPUs (AMD EPYC), summing to 59 s.", "r²SCAN DFPT Γ-point phonons with their ground state, 3 runs (10 atoms, 576 k-points): 5.0 to 6.9 min each on 16 vCPUs (AMD EPYC), summing to 18 min.", "Together these used 5.0 vCPU-hours."]}}